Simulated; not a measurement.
{"formula": "Ca3Al2As4", "space_group": "C2/c", "property": "point defect", "of": {"defect": "Tm on Ca's site", "site": ["Ca", "4e", 0, 0.0988, 0.25]}, "method": {"name": "r²SCAN supercell at one k-point, searched from several starting structures in PBEsol, corrected for its size, and set against HSE06's band edges, with the 4f electrons of Tm held in the core, as many as Tm³⁺ has", "program": "VASP 6.6.1, with our DFT code for the band edges and the permittivity, and pydefect 0.10.1 for the correction", "known_error": "This sort of defect wasn't checked systematically, but donors' levels deeper than 0.1 eV were 0.4 eV from measured ones on average, and anion vacancies' 0.6 eV; any level at which the 4f shell of Tm gains or loses an electron is missing, and so is any charge that needs one; formation energies were 0.5 eV off for Schottky and Frenkel pairs, nearly all in halides, and a like calculation of neutral oxygen vacancies was 0.8 eV off."}, "notes": ["The remaining notes are on the crystal's structure and ground state.", "The gap in r²SCAN is typically 20 to 30% too narrow, by our tests."], "caution": "Some of these results are doubtful; see the notes after them.", "values": {"host_band_gap_eV": 1.73, "stable_charges": [1, 0], "transition_levels": [{"charges": "+1/0", "above_valence_band_eV": 1.58, "below_conduction_band_eV": 0.15}], "formation_energy_with_fermi_level_at_valence_band_top_eV": {"+1": -0.17, "0": 1.42, "-1": 3.36}, "formation_energy_with_fermi_level_in_mid_gap_eV": 0.7, "growth_for_these_energies": {"favours_the_defect": "most", "chemical_potentials_from_elements_at_0_K_eV": {"Tm": -2.33, "Ca": -1.77}, "in_equilibrium_with": ["elemental Al", "solid AlAs from the Materials Project", "solid TmAs from the Materials Project"]}, "unpaired_electrons_outside_4f_shells": {"+1": 0, "0": 1}}, "structure": {"cell": {"a": 12.982, "b": 10.108, "c": 6.636, "beta": 90.79}, "sites": [["Ca", "4e", 0, 0.0988, 0.25], ["Ca", "8f", 0.1214, 0.372, 0.9758], ["Al", "8f", 0.2038, 0.1241, 0.5891], ["As", "8f", 0.1115, 0.3294, 0.4763], ["As", "8f", 0.1544, 0.088, 0.9381]], "relaxed_in": "r²SCAN", "starting_structure": "a calculated one from the Materials Project"}, "ground_state": {"method": "r²SCAN", "program": "our DFT code", "energy_above_hull_meV_per_atom": 0, "magnetic_order": "none"}, "notes_on_the_results": {"notes": ["Charges from +1 to −3 were calculated, in a supercell of 54 atoms whose images lie 10.1 Å apart. There, at one mean-value k-point, away from Γ, VASP relaxed 17 defect structures with PBEsol, and then, with r²SCAN, the best at each charge that the defect held. A relaxation stops, often at its first step in the second functional, once it is predicted to gain under 4 meV more in the first or 8 meV in the second, and that gain is counted. One that runs out of steps may have up to 50 meV left. The size correction (after Kumagai and Oba) uses a static permittivity of 14 to 24 by axis. Of two sites it is on the one that is lowest at a charge of +1, by 0.37 eV in PBEsol. Its other charges were started only there, and on another site its levels may differ.", "Aligned by the mean electrostatic potential, HSE06's valence-band top lies 0.18 eV below r²SCAN's, and its conduction-band bottom 0.11 eV above r²SCAN's, whose gap is 1.44 eV with the supercell's settings. Unless it is said below, a deep level stays put while those edges move, so its depth changes by that edge's shift.", "No negative state was found to be stable in the gap (though the crossing (0/−1) lies only 0.21 eV inside the conduction band).", "At a charge of +1, it has 6 As at 2.86 to 3.01 Å and 2 Al at 3.46 Å, where Ca had 6 As at 2.90 to 3.12 Å and 2 Al at 3.46 Å. At a charge of 0, with one unpaired electron and 46% of the atoms' spin on one Tm, it has 6 As at 2.86 to 3.00 Å and 2 Al at 3.44 Å, where Ca had 6 As at 2.90 to 3.12 Å and 2 Al at 3.46 Å.", "The 4f electrons of Tm are held in the core, so any band edge, level or trapping that they would bring is left out. At a charge of −1 the extra electrons spread widely from each of the search's usual starting structures that settled in PBEsol, whose conduction band lies too low. So four distorted starting structures were relaxed again at a k-point where that band lies 0.08 eV higher. None gave a settled structure with those electrons localised in the gap. A DX centre isn't ruled out.", "With the Fermi level less than 0.17 eV above the valence-band top its energy is below zero, so it would form until it had pushed the Fermi level back.", "At a charge of −1, where it isn't stable, the last carriers may be the band's own, which only so small a cell holds near the defect. Only the nearest neighbours are listed, so longer bonds may be left out.", "Another form of this crystal is 4 meV per atom lower, so this one may be unstable to a distortion that this supercell can't hold."]}, "run_times": {"this_property": ["Our DFT code, r²SCAN single point (18 atoms, 24 k-points): 9 s on 4 vCPUs (AMD EPYC).", "Our DFT code, HSE06 single point with band energies (18 atoms, 36 k-points, bands at 1 k-point): 2.3 min on 32 vCPUs (AMD EPYC).", "Our DFT code, r²SCAN single point with band energies (18 atoms, 50 k-points, bands at 4 k-points): 15 s on 4 vCPUs (AMD EPYC).", "Our DFT code, r²SCAN DFPT Γ-point phonons, permittivity and Born charges with their ground state (18 atoms, 54 k-points, further k-points of its own for the field's response): 3.0 min on 16 vCPUs (AMD EPYC).", "pydefect, finite-size charge corrections, 18 runs: 2 to 3 s each on 4 vCPUs (Intel Xeon), summing to 39 s.", "Its runs, timed or not, include those on the perfect crystal, and any on an element, but not those behind its hull of competing phases."]}}